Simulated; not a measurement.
{"formula": "Cu2MnGeS4", "space_group": "Pmn2_1", "property": "phonon spectrum", "method": {"name": "harmonic phonons by finite displacements in r²SCAN", "program": "The DFT code for the forces and phonopy 4.13 for the interpolation, with our own scripts for the force constants and sums", "known_error": "In our tests of r²SCAN on magnetic insulators, mostly with a U, the highest optical frequency at Γ, without any longitudinal shift, was typically 1% from the measured one and at worst 35% (17 crystals), and the entropy, which lacks the spins' part, up to 22% too low (4)."}, "notes": ["The force constants are from frozen waves at 8 distinct wavevectors, on a superlattice that is at least 12 Å across.", "Its magnetic state has less symmetry than its space group, as has any distortion that comes with it, which can split modes, and where it makes two kinds of one named point, the softer is listed.", "The LO–TO splitting is from Born charges and ε∞ found by perturbation theory with PBEsol+U, on the crystal as relaxed in PBEsol+U, with a U of 3.9 eV on Mn, so the longitudinal modes and the highest frequency are less sure than the rest.", "The optical frequencies at Γ are without the shift of the longitudinal modes.", "The sums over the modes are given whether or not the crystal survives to each temperature, and leave out anharmonicity, thermal expansion and the spins' part.", "An instability between the calculated wavevectors could be missed, as could a weak one to a uniform strain.", "The Debye temperature is that of a Debye spectrum with the same mean frequency, and can lie far from the usual one, which rests on the sound waves.", "The dispersion's lines are in the reciprocal axes of the conventional cell, and run from Γ up to the wave that doubles the primitive cell. A point with * is interpolated, which is least sure for the lowest branches, and can make a real mode imaginary. At ζ = 0 the longitudinal modes have their shift for that direction. The moments make some equivalent directions unlike. Each line is only one of those, and its indices don't say which.", "Wavevectors q are in the reciprocal axes of the conventional cell.", "The remaining notes are on the crystal's structure and ground state.", "r²SCAN can choose the wrong magnetic order, or give one to a crystal that really has none."], "caution": "The crystal's structure or ground state is in some doubt; see the notes after the results.", "structure": {"cell": {"a": 7.569, "b": 6.468, "c": 6.216}, "sites": [["Cu", "4b", 0.2495, 0.1734, 0], ["Mn", "2a", 0, 0.3398, 0.4939], ["Ge", "2a", 0, 0.6732, 0.9934], ["S", "2a", 0, 0.3432, 0.8822], ["S", "2a", 0, 0.6865, 0.3552], ["S", "4b", 0.2385, 0.8403, 0.8668]], "relaxed_in": "r²SCAN", "starting_structure": "a calculated one from the Materials Project"}, "values": {"has_imaginary_modes": false, "highest_frequency_cm-1": 394, "optical_frequencies_at_gamma_cm-1": [59, 64, 71, 77, 82, 82, 88, 89, 93, 99, 110, 110, 111, 115, 140, 153, 161, 169, 177, 177, 181, 241, 250, 258, 259, 272, 273, 274, 280, 286, 286, 297, 299, 300, 304, 308, 312, 336, 340, 366, 368, 369, 371, 372, 383], "highest_longitudinal_frequency_at_gamma_cm-1": 391, "frequencies_at_zone_boundary_cm-1": {"q = (1/2, 0, 0)": [50, 50, 51, 51, 79, 79, 85, 85, 88, 88, 100, 100, 107, 107, 111, 111, 128, 128, 151, 151, 162, 162, 178, 178, 257, 257, 258, 258, 274, 274, 277, 277, 284, 284, 290, 290, 309, 309, 313, 313, 336, 336, 368, 368, 371, 371, 387, 387], "q = (0, 1/2, 0)": [51, 52, 58, 59, 63, 69, 72, 81, 81, 85, 94, 102, 102, 103, 107, 111, 117, 127, 153, 161, 174, 175, 177, 179, 244, 253, 257, 265, 265, 271, 279, 279, 280, 290, 296, 298, 302, 303, 304, 306, 339, 340, 366, 368, 369, 374, 377, 394], "q = (0, 0, 1/2)": [51, 51, 57, 57, 74, 74, 76, 76, 79, 79, 91, 91, 97, 97, 105, 105, 134, 134, 165, 165, 170, 170, 180, 180, 247, 247, 269, 269, 270, 270, 284, 284, 288, 288, 296, 296, 300, 300, 304, 304, 341, 341, 366, 366, 373, 373, 380, 380], "q = (0, 1/2, 1/2)": [63, 63, 74, 74, 76, 76, 79, 79, 79, 79, 89, 89, 94, 94, 97, 97, 140, 140, 164, 164, 169, 169, 181, 181, 250, 250, 267, 267, 272, 272, 278, 278, 280, 280, 299, 299, 304, 304, 304, 304, 340, 340, 366, 366, 372, 372, 382, 382], "q = (1/2, 1/2, 0)": [63, 63, 65, 65, 71, 71, 78, 78, 92, 92, 100, 100, 108, 108, 115, 115, 133, 133, 147, 147, 164, 164, 178, 178, 249, 249, 263, 263, 272, 272, 280, 280, 284, 284, 292, 292, 304, 304, 305, 305, 337, 337, 370, 370, 373, 373, 386, 386], "q = (1/2, 0, 1/2)": [64, 64, 73, 73, 74, 74, 78, 78, 81, 81, 96, 96, 102, 102, 113, 113, 147, 147, 150, 150, 166, 166, 174, 174, 258, 258, 265, 265, 274, 275, 278, 278, 284, 284, 296, 296, 299, 299, 306, 306, 339, 339, 366, 366, 373, 373, 383, 383], "q = (1/2, 1/2, 1/2)": [69, 69, 74, 74, 79, 79, 81, 81, 86, 86, 94, 94, 96, 96, 110, 110, 150, 150, 159, 159, 165, 165, 173, 173, 256, 256, 266, 266, 272, 272, 280, 280, 286, 286, 291, 291, 295, 295, 306, 307, 340, 340, 369, 369, 376, 376, 378, 378]}, "dispersion_cm-1": {"(ζ, 0, 0)": {"ζ = 0": [0, 0, 0, 59, 64, 71, 78, 82, 82, 88, 89, 93, 99, 110, 110, 111, 115, 140, 153, 161, 169, 177, 177, 181, 241, 255, 258, 259, 273, 274, 274, 281, 286, 291, 297, 300, 304, 305, 308, 312, 336, 340, 368, 369, 371, 372, 381, 383], "ζ = 1/4*": [26, 27, 56, 66, 68, 73, 78, 81, 85, 89, 92, 96, 101, 110, 110, 110, 117, 140, 149, 161, 165, 169, 178, 180, 247, 257, 258, 260, 268, 275, 278, 279, 286, 286, 295, 295, 307, 308, 310, 312, 335, 338, 368, 368, 371, 372, 384, 385], "ζ = 1/2": [50, 50, 51, 51, 79, 79, 85, 85, 88, 88, 100, 100, 107, 107, 111, 111, 128, 128, 151, 151, 162, 162, 178, 178, 257, 257, 258, 258, 274, 274, 277, 277, 284, 284, 290, 290, 309, 309, 313, 313, 336, 336, 368, 368, 371, 371, 387, 387]}, "(0, ζ, 0)": {"ζ = 0": [0, 0, 0, 59, 64, 71, 77, 82, 82, 88, 89, 93, 99, 110, 110, 111, 115, 140, 153, 161, 169, 177, 177, 181, 241, 250, 258, 259, 272, 273, 274, 281, 286, 290, 297, 299, 300, 305, 312, 313, 336, 342, 366, 368, 369, 372, 374, 391], "ζ = 1/4*": [30, 31, 59, 63, 64, 76, 77, 79, 82, 82, 87, 94, 96, 105, 108, 112, 116, 137, 153, 161, 171, 176, 177, 180, 242, 252, 255, 267, 267, 272, 274, 279, 288, 289, 294, 298, 302, 304, 309, 311, 336, 342, 366, 368, 369, 373, 376, 392], "ζ = 1/2": [51, 52, 58, 59, 63, 69, 72, 81, 81, 85, 94, 102, 102, 103, 107, 111, 117, 127, 153, 161, 174, 175, 177, 179, 244, 253, 257, 265, 265, 271, 279, 279, 280, 290, 296, 298, 302, 303, 304, 306, 339, 340, 366, 368, 369, 374, 377, 394]}, "(0, 0, ζ)": {"ζ = 0": [0, 0, 0, 59, 64, 71, 77, 82, 82, 88, 89, 93, 99, 110, 110, 111, 115, 140, 153, 162, 169, 177, 177, 181, 241, 250, 258, 263, 272, 274, 279, 281, 286, 286, 299, 299, 300, 304, 308, 318, 336, 340, 366, 368, 369, 371, 383, 385], "ζ = 1/4*": [30, 32, 59, 66, 68, 74, 76, 77, 82, 83, 88, 89, 98, 104, 105, 108, 110, 144, 159, 164, 175, 175, 175, 179, 242, 250, 262, 268, 271, 272, 282, 284, 285, 285, 298, 298, 299, 300, 307, 312, 339, 339, 366, 367, 370, 373, 382, 382], "ζ = 1/2": [51, 51, 57, 57, 74, 74, 76, 76, 79, 79, 91, 91, 97, 97, 105, 105, 134, 134, 165, 165, 170, 170, 180, 180, 247, 247, 269, 269, 270, 270, 284, 284, 288, 288, 296, 296, 300, 300, 304, 304, 341, 341, 366, 366, 373, 373, 380, 380]}}, "density_of_states": {"bin_width_cm-1": 20, "percent_of_modes": [0, 1, 3, 12, 11, 8, 2, 3, 10, 0, 0, 0, 5, 11, 10, 7, 3, 1, 10, 3]}, "mean_frequency_cm-1": 209, "mean_frequency_by_element_cm-1": {"Cu": 117, "Mn": 157, "Ge": 202, "S": 269}, "debye_temperature_of_the_mean_frequency_K": 401, "widest_gap_cm-1": 60, "branch_groups": [{"branches": 24, "range_cm-1": [0, 181], "kinetic_energy_percent": {"Cu": 45, "Mn": 19, "S": 19, "Ge": 17}}, {"branches": 16, "range_cm-1": [241, 318], "kinetic_energy_percent": {"S": 83}}, {"branches": 2, "range_cm-1": [335, 342], "kinetic_energy_percent": {"S": 96}}, {"branches": 6, "range_cm-1": [366, 394], "kinetic_energy_percent": {"S": 72, "Ge": 28}}], "zero_point_energy_meV_per_atom": 38.8, "vibrational_free_energy_meV_per_atom": {"50 K": 38, "100 K": 35, "200 K": 18, "298 K": -9, "600 K": -132, "1000 K": -355}, "vibrational_entropy_J_per_K_mol_atoms": {"50 K": 3.4, "100 K": 10.1, "200 K": 21.8, "298 K": 30.4, "600 K": 46.9, "1000 K": 59.4}, "isochoric_heat_capacity_J_per_K_mol_atoms": {"50 K": 6.4, "100 K": 13.2, "200 K": 20.2, "298 K": 22.5, "600 K": 24.3, "1000 K": 24.7}, "isochoric_specific_heat_at_298_K_J_per_g_K": 0.471, "mean_on_site_force_constant_N_per_m": {"Cu": 65, "Mn": 104, "Ge": 234, "S": 152}, "rms_displacement_along_one_axis_at_298_K_Å": {"Cu": 0.123, "Mn": 0.113, "Ge": 0.089, "S": 0.097}, "rms_displacement_along_one_axis_at_0_K_Å": {"Cu": 0.053, "Mn": 0.051, "Ge": 0.041, "S": 0.051}, "rms_displacement_by_axis_at_298_K_Å": {"Cu": {"a": 0.125, "b": 0.126, "c": 0.118}, "Mn": {"a": 0.109, "b": 0.117, "c": 0.111}, "Ge": {"a": 0.09, "b": 0.089, "c": 0.087}, "S": {"a": 0.098, "b": 0.098, "c": 0.094}}}, "measured": ["Measured: highest zone-centre phonon 408 cm⁻¹ (Raman)."], "ground_state": {"method": "r²SCAN", "program": "dft", "energy_above_hull_meV_per_atom": 0, "magnetic_order": "antiferromagnetic"}, "notes_on_the_results": {"notes": ["The zone's boundary is listed only where a wave doubles the cell. The softest mode there has 45% of its kinetic energy on Cu, 28% on S, 16% on Ge and 11% on Mn. Cu moves furthest.", "The forces are those of its calculated antiferromagnetic order at 0 K.", "The remaining notes are on the crystal's structure and ground state.", "Without a U, the gap in r²SCAN of a compound with moments on an open d shell can be several times too narrow."]}, "run_times": {"this_property": ["r²SCAN single point, 217 runs (spin-polarised): from 36 s (32 atoms, 48 k-points) to 2.7 min (64 atoms, 24 k-points) on 16 vCPUs (AMD EPYC), summing to 5.3 h.", "PBEsol+U single point (32 atoms, 16 k-points, spin-polarised): 29 s on 4 vCPUs (AMD EPYC).", "PBEsol+U single point, 2 runs (32 atoms, spin-polarised): 45 s (72 k-points) and 52 s (96 k-points) on 16 vCPUs (AMD EPYC).", "PBEsol+U relaxation (32 atoms, 32 k-points, spin-polarised, 6 steps): 40 s on 16 vCPUs (AMD EPYC).", "PBEsol+U single point with band energies, 2 runs (32 atoms, 72 k-points, spin-polarised): 51 s (bands at 13 k-points) and 3.5 min (bands at 102 k-points) on 16 vCPUs.", "PBEsol+U DFPT permittivity and Born charges with their ground state (32 atoms, 50 k-points, 384-point k-mesh for the field's response in a reduced basis, spin-polarised): 24 min on 32 vCPUs (Intel Xeon).", "phonopy, phonon spectrum and thermal properties from given force constants (16 atoms): 8 s on 4 vCPUs (Intel Xeon).", "phonopy, phonon density of states from given force constants (16 atoms): 3 s on 4 vCPUs (Intel Xeon).", "phonopy, phonon dispersion from given force constants (16 atoms): 1 s on 4 vCPUs (Intel Xeon).", "Together these used 100 vCPU-hours."]}}